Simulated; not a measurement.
{"reaction": "[ZrF₄(H₂O)₄] + F⁻ ⇌ [ZrF₅(H₂O)]⁻ + 3 H₂O", "what": "Binding of F⁻, to give Zr(IV) with 5 × fluoride, at a net charge of −1", "ligand": {"name": "fluoride", "as_a_neutral_molecule": "HF", "SMILES_without_its_movable_protons,_and_with_its_donors_numbered": "[F-:1]"}, "about": "An equilibrium in water at 25 °C and infinite dilution, of the sort that decides what wet etches, cleans and polishes dissolve and keep in solution. A complex here has one central atom, and is given in its lowest form found, with whatever number of bound waters that has. Ions and ligands are crossed to fill series, so many of these species would really precipitate, polymerise or react further, or form too slowly to be seen, and none of that is considered.", "series": ["Binding of F⁻, to give M(IV) with 5 × fluoride, at a net charge of −1", "Binding of L, with a charge of −1, to give Zr(IV) with 5 × L, at a net charge of −1", "Binding of F⁻, to give Zr(IV) with n × fluoride, at a net charge of +4 − n"], "method": {"solvent": "There are two models of the water, both inside a continuum. The fuller one gives each solute 12 explicit outer waters, beyond any that are bound to its centre. The other has no outer waters. The continuum has no hydrogen bonds, and hydrates small or highly charged ions too weakly, so without outer waters a reaction that neutralises charge is often too favourable by many powers of ten.", "structures": "The learned potential OrbMol-v2, with a cheap continuum and corrections from DFT, searched the number of bound waters, the donors, the protons' places, the shape and the conformation. The lowest forms were then relaxed in B3LYP-D4 by PySCF, in C-PCM water with SMD's radii, with def2-SVP on H to F, def2-TZVP on heavier atoms (less the main groups' f functions), and diffuse functions on N, chalcogens and halogens. They were ranked by their free energy in ωB97M-V, the main method, less 8 kJ/mol for each bound water, which is our estimate of its gain from outer waters. The lowest was given outer waters, as were any close second and any likely form with one or two more bound waters, which may last only among outer ones. The lowest of those was then taken, by that method and the potential's vibrations, or by DFT's own where those were in doubt. It's used in every method. The model with no outer waters uses the form from which that cluster was begun, which needn't be its own lowest. Except under its clusters, a species is described below as it is with no outer waters.", "outer_waters": "The learned potential searched about 250 arrangements of the outer waters on that form, and B3LYP-D4 relaxed the whole of the likeliest cluster in which the solute keeps its protons and ligands. Its vibrations are from one-sided differences of DFT's forces, less the potential's estimate of their anharmonic error. A solute X has the chemical potential of X(H₂O)₁₂, less that of (H₂O)₁₂ at a twelfth of the liquid's concentration. One minimum so stands for the liquid's many arrangements. Bound waters may come off as it relaxes, which leaves more than 12 outer ones, and those further ones are subtracted at water's own chemical potential. The solute's conformation isn't searched again among the waters, so it may keep an inner hydrogen bond that they would really open. A free ligand, or an ion with only water's ligands, usually has the mean of two or three independent searches. Any CCSD(T) value with outer waters is ωB97M-V's, plus what CCSD(T) changes in the reaction without them, in which each proton is for this counted as H₃O⁺ less H₂O. There is none if a species has another form among the waters.", "free_energies": "All methods share the terms for nuclear motion: a rigid rotor with B3LYP-D4's unscaled harmonic vibrations, from differences of its forces, with Grimme's free-rotor entropy for modes under about 100 cm⁻¹. Small imaginary wavenumbers, which waters' nearly free turns often give, count as real. The terms include the spin's multiplicity and the symmetry number, which for a complex and its clusters is that of its donors on the nearest ideal polyhedron, halved if it's chiral and its ligand isn't. A linear complex has the whole molecule's, if that is larger. Other forms, conformers and orbital degeneracy aren't counted. Solutes are at 1 mol/L, and water is the pure liquid.", "stand_ins": "So it searched again, with a closed-shell element standing in for the centre, for the outer waters of [ZrF₄(H₂O)₄], and for the forms and outer waters of [ZrF₅(H₂O)]⁻. DFT relaxed both results with the real element, and the second was taken if it was clearly lower or a new form.", "energies": "Final energies are single points by PySCF, in the def2-TZVPD basis with density fitting, in SMD's continuum of water at 25 °C, with SMD18's radii for Br and I and at least 2 Å for each metal. Elements past Kr have def2's scalar-relativistic core potentials, and there is no other relativity, no spin–orbit coupling and no counterpoise correction. The second continuum is C-PCM, with 1.2 times the van der Waals radii (1.32 Å for H, and at least 2.4 Å for metals) and no surface tensions. The values in a vacuum are on the same structures. There most ions with two or more negative charges don't bind their last electrons, which only the basis holds in. CCSD(T) is a composite estimate of its basis limit in a vacuum, with ωB97M-V's solvation energy added: Hartree–Fock in quadruple zeta, MP2's correlation extrapolated from triple and quadruple zeta (both by PySCF), and Psi4's DLPNO-CCSD(T) less its local MP2 in triple zeta, with its normal cut-offs, but for a tight one on pairs and looser ones on triples. The bases are jun-cc-pV(n+d)Z for H, B to F and Al to Cl, cc-pwCVnZ for the d block, and aug-cc-pwCVnZ less its highest diffuse shell for the heavier p block, with core potentials from Cu on. The d block's outer cores and the heavier p block's d shells are correlated, and other cores are frozen. On 14 small reactions of ours, the local approximation was 0.014 eV (0.6% of their mean size) from canonical CCSD(T) on average, and at most 0.04 eV (3%), and bound every complex a little too weakly. ", "water": "With outer waters, a water molecule's chemical potential is the step from (H₂O)₁₂ to (H₂O)₁₃, by the means of about 16 searches of each. Without them, it's that of one molecule in the continuum, at 55.34 mol/L.", "properties": "Charges, spins and Wiberg's bond orders are of ωB97M-V's orbitals in SMD, in intrinsic atomic orbitals that are built on the free atoms' Hartree–Fock orbitals. The frontier levels are that calculation's too, where the lowest empty one is often a diffuse state, and the dipole is about the centre of mass.", "tests": "Of 464 species that were searched again with twice the starts, 13 came out over 14 kJ/mol lower with outer waters, which is 2.5 powers of ten in a constant, and 13 as much higher. The largest fall was 25 kJ/mol. Of 925 searches of outer waters on ions that had several, 1 ended over 25 kJ/mol above their middle one, or the lower of two. Such a stray is left out, but wouldn't be noticed in a complex with a ligand, which nearly always has only one. In 189 reactions with no outer waters, ωB97M-V/def2-QZVPPD was 2.9 kJ/mol from the main method on average (4.2% of their free energies' mean size). In 189 reactions with no outer waters, ωB97M-V by Psi4 was 0.9 kJ/mol from the main method on average (1.3% of their free energies' mean size).", "runs": "The runs below include those on rival forms, whose warnings needn't apply to the forms that are used."}, "results": [{"model": "with 12 outer waters", "equation": "[ZrF₄(H₂O)₄] + F⁻ ⇌ [ZrF₅(H₂O)]⁻ + 3 H₂O", "known_error": "Against 553 binding constants that were measured, or follow from measured constants, ωB97M-V's values with 12 outer waters were 2.5 powers of ten off on average (50% of their mean size), with a mean error of +1.8. The other methods' average misses were: PBE0-D3(BJ) 3.3, r²SCAN-D4 2.9, CCSD(T) 2.5 (on 131). Between like-charged cases that differ only in the ion or the ligand, the 2741 changes were off by 67% of their measured mean size, and 92% of the 1754 of a power of ten or more had the right sign. Within one oxidation state, the 2708 changes were off by 67% of their measured mean size, and 92% of the 1736 of a power of ten or more had the right sign. The check of ωB97M-V, whose marks were 2 powers of ten, 50% and 85%, was missed. For the 270 with a ligand that we class, like this one, as binding by one donor, the mean error was +0.3, with a standard deviation of 1.9. For the 16 with this case's charges, the mean error was −0.1, with a standard deviation of 2.0. For the 8 with this ion, the mean error was −1.1, with a standard deviation of 2.5. For the 44 with this ligand, the mean error was +0.1, with a standard deviation of 1.5.", "scatter": "Independent searches of one solute's outer waters scatter by about 6 kJ/mol, which here is a standard deviation of about 1.5 in the value.", "log₁₀ K of binding": {"ωB97M-V": 3.0, "PBE0-D3(BJ)": 6.7, "r²SCAN-D4": 3.2, "CCSD(T)": 5.6}, "agreement": "The 4 methods agree in sign, and span 3.7, or 123% of ωB97M-V's value. They share the structures and the model of the water, whose errors aren't in that spread."}, {"model": "with no outer waters", "equation": "[ZrF₄(H₂O)₄] + F⁻ ⇌ [ZrF₅(H₂O)]⁻ + 3 H₂O", "known_error": "Against 553 binding constants that were measured, or follow from measured constants, ωB97M-V's values with no outer waters were 9.3 powers of ten off on average (185% of their mean size), with a mean error of +9.3. The other methods' average misses were: PBE0-D3(BJ) 10.0, r²SCAN-D4 10.1, LC-ωPBE-D3(BJ) 10.4, CCSD(T) 9.1 (on 188). Between like-charged cases that differ only in the ion or the ligand, the 2741 changes were off by 121% of their measured mean size, and 93% of the 1754 of a power of ten or more had the right sign. Within one oxidation state, the 2708 changes were off by 120% of their measured mean size, and 93% of the 1736 of a power of ten or more had the right sign. The check of ωB97M-V, whose marks were 2 powers of ten, 50% and 85%, was missed. For the 270 with a ligand that we class, like this one, as binding by one donor, the mean error was +6.9, with a standard deviation of 5.1. For the 16 with this case's charges, the mean error was +8.7, with a standard deviation of 4.2. For the 8 with this ion, the mean error was +14.1, with a standard deviation of 4.7. For the 44 with this ligand, the mean error was +14.4, with a standard deviation of 3.7.", "log₁₀ K of binding": {"ωB97M-V": 22.5, "PBE0-D3(BJ)": 24.6, "r²SCAN-D4": 22.8, "LC-ωPBE-D3(BJ)": 24.5, "CCSD(T)": 25.1}, "agreement": "The 5 methods agree in sign, and span 2.6, or 12% of ωB97M-V's value. They share the structures and the model of the water, whose errors aren't in that spread.", "in_another_continuum": {"ωB97M-V in C-PCM": 22.4}}], "free_energy's_parts_kJ_per_mol": {"ωB97M-V energy in a vacuum": -180.3, "ωB97M-V SMD solvation": 123.5, "B3LYP-D4 nuclear motion, with spin and symmetry": -71.5, "total with no outer waters": -128.3, "ωB97M-V change to the model with outer waters": 111.1, "total with 12 outer waters": -17.2}, "species": [{"species": "[ZrF₄(H₂O)₄]", "spin": "singlet", "coordination_number": 8, "shape": "dodecahedral", "bonds_to_the_centre": [{"donor": "F", "B3LYP-D4_lengths_Å": [2.008, 2.009, 2.012, 2.012], "ωB97M-V_bond_orders": [0.63, 0.62, 0.62, 0.62]}, {"donor": "H₂O", "B3LYP-D4_lengths_Å": [2.397, 2.4, 2.425, 2.427], "ωB97M-V_bond_orders": [0.27, 0.27, 0.25, 0.25]}], "ωB97M-V_charges_e": {"Zr": 1.85, "F, on average": -0.61, "H₂O, on average": 0.15}, "most_positive_proton": {"on": "O", "ωB97M-V_charge_e": 0.429, "B3LYP-D4_bond_length_Å": 0.971}, "ωB97M-V_levels_eV": {"highest filled": -11.887, "lowest empty": 0.57}, "ωB97M-V_dipole_D": 4.53, "ωB97M-V_SMD_solvation_energy_kJ_per_mol": -140.2, "CCSD_T1_diagnostic": 0.0146, "B3LYP-D4_zero_point_energy_kJ_per_mol": 279.5, "symmetry_number": 4, "searched": {"relaxations by the learned potential": 352, "constitutions ranked by DFT": 15, "forms that DFT began to relax": 9}, "other_forms": [{"form": "[ZrF₄(H₂O)₂]", "spin": "singlet", "shape": "octahedral", "donors": {"F": 4, "H₂O": 2}, "free_energy_above_it_with_no_outer_waters_kJ_per_mol": {"ωB97M-V": -24.8, "PBE0-D3(BJ)": -37.6, "r²SCAN-D4": -21.9, "LC-ωPBE-D3(BJ)": -39.7}}, {"form": "[ZrF₄(H₂O)₃]", "spin": "singlet", "shape": "capped octahedral", "donors": {"F": 4, "H₂O": 3}, "free_energy_above_it_with_no_outer_waters_kJ_per_mol": {"ωB97M-V": 0.6, "PBE0-D3(BJ)": -8.0, "r²SCAN-D4": -0.5, "LC-ωPBE-D3(BJ)": -7.3}}], "forms_compared_with_outer_waters": {"about": "Each is from its own search, and as DFT left it. Their free energies are by ωB97M-V and the learned potential's vibrations, and are unsure by about 10 kJ/mol. ", "forms": [{"form": "[ZrF₄(H₂O)₄]", "spin": "singlet", "shape": "dodecahedral", "donors": {"F": 4, "H₂O": 4}, "free_energy_kJ_per_mol": 0}, {"form": "[ZrF₄(H₂O)₂]", "spin": "singlet", "shape": "octahedral", "donors": {"F": 4, "H₂O": 2}, "free_energy_kJ_per_mol": 21}]}, "its_clusters_with_outer_waters": [{"hydrogen_bonds_given_to_the_outer_waters": 6, "hydrogen_bonds_taken_from_them": 4, "ωB97M-V_charge_on_them_e": 0.21, "B3LYP-D4_bonds_to_the_centre_Å": {"F": [2.025, 2.031, 2.032, 2.035], "H₂O": [2.366, 2.37, 2.375, 2.38]}, "ωB97M-V_chemical_potential_less_that_with_no_outer_waters_kJ_per_mol": -29.7}]}, {"species": "F⁻", "spin": "singlet", "ωB97M-V_most_negative_donor's_charge_e": -1.0, "ωB97M-V_levels_eV": {"highest filled": -10.196, "lowest empty": 3.901}, "ωB97M-V_dipole_D": 0.0, "ωB97M-V_SMD_solvation_energy_kJ_per_mol": -358.7, "CCSD_T1_diagnostic": 0.0207, "B3LYP-D4_zero_point_energy_kJ_per_mol": 0.0, "symmetry_number": 1, "its_clusters_with_outer_waters": [{"hydrogen_bonds_given_to_the_outer_waters": 0, "hydrogen_bonds_taken_from_them": 5, "ωB97M-V_charge_on_them_e": -0.36, "ωB97M-V_chemical_potential_less_that_with_no_outer_waters_kJ_per_mol": -73.5}, {"hydrogen_bonds_given_to_the_outer_waters": 0, "hydrogen_bonds_taken_from_them": 4, "ωB97M-V_charge_on_them_e": -0.35, "ωB97M-V_chemical_potential_less_that_with_no_outer_waters_kJ_per_mol": -68.4}, {"hydrogen_bonds_given_to_the_outer_waters": 0, "hydrogen_bonds_taken_from_them": 4, "ωB97M-V_charge_on_them_e": -0.33, "ωB97M-V_chemical_potential_less_that_with_no_outer_waters_kJ_per_mol": -70.5}]}, {"species": "[ZrF₅(H₂O)]⁻", "spin": "singlet", "coordination_number": 6, "shape": "octahedral", "opposite_each_other": ["F and F", "F and F", "F and H₂O"], "bonds_to_the_centre": [{"donor": "F", "B3LYP-D4_lengths_Å": [1.981, 2.006, 2.007, 2.016, 2.017], "ωB97M-V_bond_orders": [0.69, 0.63, 0.62, 0.61, 0.61]}, {"donor": "H₂O", "B3LYP-D4_lengths_Å": [2.325], "ωB97M-V_bond_orders": [0.29]}], "ωB97M-V_charges_e": {"Zr": 1.89, "F, on average": -0.61, "H₂O": 0.17}, "most_positive_proton": {"on": "O", "ωB97M-V_charge_e": 0.441, "B3LYP-D4_bond_length_Å": 0.971}, "ωB97M-V_levels_eV": {"highest filled": -12.303, "lowest empty": 0.734}, "ωB97M-V_dipole_D": 7.69, "ωB97M-V_SMD_solvation_energy_kJ_per_mol": -282.9, "CCSD_T1_diagnostic": 0.0162, "B3LYP-D4_zero_point_energy_kJ_per_mol": 85.5, "symmetry_number": 4, "searched": {"relaxations by the learned potential": 704, "constitutions ranked by DFT": 24, "forms that DFT began to relax": 20}, "other_forms": [{"form": "[ZrF₅(H₂O)₂]⁻", "spin": "singlet", "shape": "pentagonal bipyramidal", "donors": {"F": 5, "H₂O": 2}, "free_energy_above_it_with_no_outer_waters_kJ_per_mol": {"ωB97M-V": 16.5, "PBE0-D3(BJ)": 23.7, "r²SCAN-D4": 14.6, "LC-ωPBE-D3(BJ)": 24.3}}], "B3LYP-D4_harmonic_wavenumbers_cm⁻¹": "77 95 101 144 148 155 167 171 182 214 270 320 465 489 500 517 561 564 1579 3751 3827", "B3LYP-D4_atoms_Å": "Zr 0.000 0.000 0.000; F 1.177 -1.347 -0.932; F 1.447 1.352 0.041; F 0.328 -0.945 1.739; F -0.854 0.436 -1.762; F -1.280 1.255 0.924; O -1.713 -1.571 -0.052; H -2.071 -1.943 0.770; H -2.470 -1.438 -0.646", "forms_compared_with_outer_waters": {"about": "Each is from its own search, and as DFT left it. Their free energies are by ωB97M-V and the learned potential's vibrations, and are unsure by about 10 kJ/mol. ", "forms": [{"form": "[ZrF₅(H₂O)]⁻", "spin": "singlet", "shape": "octahedral", "donors": {"F": 5, "H₂O": 1}, "free_energy_kJ_per_mol": 0}, {"form": "[ZrF₅(H₂O)₂]⁻", "spin": "singlet", "shape": "pentagonal bipyramidal", "donors": {"F": 5, "H₂O": 2}, "free_energy_kJ_per_mol": 3}, {"form": "[ZrF₅(H₂O)₂]⁻", "spin": "singlet", "shape": "capped octahedral", "donors": {"F": 5, "H₂O": 2}, "free_energy_kJ_per_mol": 23}]}, "its_clusters_with_outer_waters": [{"hydrogen_bonds_given_to_the_outer_waters": 2, "hydrogen_bonds_taken_from_them": 5, "ωB97M-V_charge_on_them_e": -0.03, "B3LYP-D4_bonds_to_the_centre_Å": {"F": [1.983, 2.021, 2.023, 2.028, 2.043], "H₂O": [2.199]}, "ωB97M-V_chemical_potential_less_that_with_no_outer_waters_kJ_per_mol": -16.5}], "the_first_cluster's_B3LYP-D4_atoms_Å": "Zr 0.000 0.000 0.000; F 1.234 -0.911 -1.350; F 1.072 1.666 0.098; F 1.043 -0.884 1.490; F -1.135 0.728 -1.506; F -1.388 0.592 1.355; O -1.174 -1.854 -0.148; H -0.813 -2.736 0.152; H -2.065 -2.010 -0.581; O -0.153 -2.690 3.154; H -1.064 -2.317 3.114; H 0.382 -2.020 2.678; O 1.200 -4.925 -2.719; H 0.665 -4.200 -3.092; H 0.565 -5.439 -2.174; O -2.509 -0.784 -3.307; H -3.038 -1.298 -2.665; H -2.050 -0.131 -2.738; O -0.694 -6.078 -0.964; H -0.517 -5.504 -0.181; H -0.801 -6.981 -0.632; O 0.709 -3.078 5.747; H 0.793 -4.037 5.851; H 0.401 -2.953 4.817; O -0.051 -4.086 0.755; H -0.054 -3.792 1.695; H 0.847 -3.868 0.393; O -2.609 -1.398 2.782; H -2.997 -1.025 3.589; H -2.242 -0.630 2.290; O -4.496 -2.815 1.307; H -3.826 -2.326 1.843; H -4.434 -3.734 1.609; O -2.266 -4.458 -2.580; H -1.816 -5.118 -2.007; H -1.552 -3.836 -2.826; O 2.226 -3.425 -0.604; H 1.968 -3.968 -1.387; H 1.982 -2.512 -0.856; O -3.505 -2.449 -1.222; H -3.204 -3.300 -1.628; H -3.959 -2.665 -0.371; O -0.266 -2.459 -3.311; H 0.251 -2.006 -2.619; H -1.054 -1.877 -3.431"}], "run_times": ["a search by a learned potential (OrbMol-v2, with a cheap continuum), with single points by B3LYP-D4 in C-PCM water in PySCF, 3 runs (3 to 17 atoms): 18 to 185 s each on 8 vCPUs (AMD EPYC).", "relaxation of the likeliest forms by B3LYP-D4 in C-PCM water, in PySCF, 3 runs (12 to 17 atoms): 133 to 581 s each on 8 vCPUs (AMD EPYC).", "a search by a learned potential (OrbMol-v2, with a cheap continuum), with single points and forces by B3LYP-D4 in C-PCM water in PySCF, 2 runs (15 to 17 atoms): 180 to 273 s each on 8 vCPUs (AMD EPYC).", "relaxation of the likeliest forms by B3LYP-D4 in C-PCM water, in PySCF, 3 runs (3 to 9 atoms): 17 to 182 s each on 4 vCPUs (AMD EPYC, Intel Xeon).", "vibrations by B3LYP-D4 in C-PCM water, in PySCF, 3 runs (3 to 11 atoms): 5 to 256 s each on 4 vCPUs (AMD EPYC).", "def2-TZVPD single points in PySCF, in four functionals in SMD water, and in ωB97M-V also in C-PCM and a vacuum, 10 runs (1 to 17 atoms): 8 to 423 s each on 4 vCPUs (AMD EPYC, Intel Xeon).", "vibrations by B3LYP-D4 in C-PCM water, in PySCF, 3 runs (12 to 17 atoms): 119 to 252 s each on 16 vCPUs (AMD EPYC, Intel Xeon).", "a search of outer waters by a learned potential (OrbMol-v2, with a cheap continuum), 8 runs (37 to 53 atoms): 409 to 986 s each on 32 vCPUs (AMD EPYC).", "relaxation with outer waters by B3LYP-D4 in C-PCM water, in PySCF, 13 runs (37 to 53 atoms): 219 to 1,289 s each on 16 vCPUs (AMD EPYC, Intel Xeon).", "a search of outer waters by a learned potential (OrbMol-v2, with a cheap continuum), with a closed-shell stand-in for the centre, 5 runs (45 to 53 atoms): 922 to 1,563 s each on 32 vCPUs (AMD EPYC).", "def2-TZVPD single points in PySCF, in three functionals in SMD water, 5 runs (45 to 53 atoms): 734 to 1,163 s each on 16 vCPUs (AMD EPYC, Intel Xeon).", "vibrations with outer waters by B3LYP-D4 in C-PCM water, in PySCF, 7 runs (37 to 53 atoms): 590 to 2,313 s each on 32 vCPUs (AMD EPYC, Intel Xeon).", "single point by B3LYP-D4 in C-PCM water, in PySCF (1 atoms): 10 s on 4 vCPUs (AMD EPYC).", "def2-TZVPD single points in PySCF, in three functionals in SMD water, 3 runs (37 atoms): 510 to 528 s each on 8 vCPUs (AMD EPYC).", "a search by a learned potential (OrbMol-v2, with a cheap continuum and a closed-shell stand-in for the centre), with single points by B3LYP-D4 in C-PCM water in PySCF (12 atoms): 50 s on 8 vCPUs (Intel Xeon).", "a search by a learned potential (OrbMol-v2, with a cheap continuum and a closed-shell stand-in for the centre), with single points and forces by B3LYP-D4 in C-PCM water in PySCF (15 atoms): 178 s on 8 vCPUs (Intel Xeon).", "a search for forms with more bound waters by a learned potential (OrbMol-v2, with a cheap continuum), with single points by B3LYP-D4 in C-PCM water in PySCF (15 atoms): 44 s on 8 vCPUs (AMD EPYC)."]}